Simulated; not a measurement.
{"formula": "SrCuZn3", "space_group": "Cmcm", "property": "Bader charges", "method": {"name": "r²SCAN, with Bader's analysis of the density", "program": "our DFT code", "known_error": "In our tests on over 100 crystals, our DFT code's and VASP's mean charges of an element differed by 0.01 e in the median, and by about 0.3 e at most, in perchlorates, where our DFT code's match a calculation with all the electrons."}, "notes": ["Sites are numbered by element in the order of the structure's list, and are given only where an element's atoms differ by 0.05 e or more.", "A Bader charge is not an oxidation state: in a salt it's usually smaller, and in an alloy it also counts how the atoms share the space.", "Our own script averages the atoms' charges, and gives any maximum of the density on a bond between two like atoms of a non-metal or metalloid to those atoms.", "Electrons between the atoms, as in an electride, count as an atom's unless the density has a maximum there."], "structure": {"cell": {"a": 6.264, "b": 10.051, "c": 6.165}, "sites": [["Sr", "4c", 0, 0.2377, 0.25], ["Cu", "4c", 0, 0.6402, 0.25], ["Zn", "4c", 0, 0.8865, 0.25], ["Zn", "8e", 0.2834, 0, 0]], "relaxed_in": "r²SCAN", "starting_structure": "a calculated one from the Alexandria database"}, "values": {"mean_charges_e": {"Sr": 1.38, "Cu": -0.6, "Zn": -0.26}, "charges_of_unlike_sites_e": {"Zn1": -0.38, "Zn2": -0.2}, "mean_basin_volumes_Å3": {"Sr": 19.0, "Cu": 19.8, "Zn": 19.4}}, "ground_state": {"method": "r²SCAN", "program": "our DFT code", "energy_above_hull_meV_per_atom": 43, "magnetic_order": "none"}, "run_times": {"this_property": ["Our DFT code, r²SCAN single point with Bader charges (10 atoms, 480 k-points): 45 s on 4 vCPUs (AMD EPYC)."]}}